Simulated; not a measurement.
{"formula": "Li4LaAg5", "space_group": "P4/mmm", "property": "vacancy", "of": {"defect": "Ag vacancy", "site": ["Ag", "2h", 0.5, 0.5, 0.3204], "charge": 0}, "method": {"name": "r²SCAN supercell, relaxed in a fixed cell", "program": "dft", "known_error": "In 25 pure metals the vacancy's energy was 0.3 eV from the measured one on average and up to 1.1 eV off; no alloy or metallic compound was checked, and of magnetic compounds only two oxides, whose O vacancies were 0.3 and 0.9 eV too high."}, "notes": ["It is in a supercell of 80 atoms that repeats every 9.4 Å.", "In the compound the chemical potential of Ag is at most its element's, and wherever it is lower, the vacancy costs less by as much.", "An element's sites are numbered in the order in which the structure lists them."], "caution": "Some of these results are doubtful; see the notes after them.", "structure": {"cell": {"a": 3.334, "c": 16.134}, "sites": [["Li", "2g", 0, 0, 0.2292], ["Li", "2g", 0, 0, 0.4098], ["La", "1a", 0, 0, 0], ["Ag", "1d", 0.5, 0.5, 0.5], ["Ag", "2h", 0.5, 0.5, 0.1427], ["Ag", "2h", 0.5, 0.5, 0.3204]], "relaxed_in": "r²SCAN", "starting_structure": "a calculated one from the Alexandria database"}, "values": {"formation_energy_with_its_atom_put_in_its_element_eV": 0.67, "the_same_with_no_atom_moved_eV": 0.77, "element_as": "fcc Ag (space group Fm-3m)", "change_of_net_moment_muB": 0.0}, "ground_state": {"method": "r²SCAN", "program": "dft", "energy_above_hull_meV_per_atom": 48, "magnetic_order": "none"}, "notes_on_the_results": {"notes": ["Another defect let the crystal relax to a form that is 5 meV per atom lower, so the crystal may be unstable, though in a metal so small a gain may come from the sampling of k-points.", "Of the sites that DFT relaxed, the cheapest is Ag3.", "Relaxing moves the nearest atoms: 8 Li by 0.07 Å inwards on average; 2 Ag by 0.10 Å outwards.", "A learned potential (PET-OMat) gave DFT its first guesses. It finds the crystal itself ready to distort, which may be its own error, so it didn't look for other minima, and one may be lower. Also relaxed: Ag1, 0.02 eV higher (its largest move is Ag's 0.11 Å); Ag2, 0.22 eV higher (its largest move is Li's 0.15 Å). Part of that comparison is only on the relaxation's coarser k-points."]}, "run_times": {"this_property": ["The learned potential PET-OMat, relaxations of a supercell with a vacancy (79 atoms, 3 defect positions): 41 s on 16 vCPUs (Intel Xeon).", "r²SCAN relaxation in a fixed cell, 4 runs (18 k-points, 4 steps): from 37 s to 81 s (both of those: 79 atoms) on 16 vCPUs, summing to 4.2 min.", "r²SCAN single point, 11 runs (79 atoms): from 22 s (18 k-points) to 2.2 min (18 k-points, spin-polarised) on 16 vCPUs, summing to 11 min.", "r²SCAN single point, 2 runs (10 atoms): 10 s (144 k-points) and 25 s (800 k-points) on 4 vCPUs (Intel Xeon).", "Together these used 4.2 vCPU-hours.", "Its runs, timed or not, include those on the perfect crystal, but not any shared ones behind its element's energy."]}}